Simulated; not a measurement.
{"formula": "AgInSiSe4", "space_group": "I-4", "property": "Bader charges", "method": {"name": "r²SCAN+rVV10, with Bader's analysis of the density", "program": "our DFT code", "known_error": "In our tests on over 100 crystals, our DFT code's and VASP's mean charges of an element differed by 0.01 e in the median, and by about 0.3 e at most, in perchlorates, where our DFT code's match a calculation with all the electrons."}, "notes": ["A Bader charge is not an oxidation state: in a salt it's usually smaller, and in an alloy it also counts how the atoms share the space.", "Our own script averages the atoms' charges, and gives any maximum of the density on a bond between two like atoms of a non-metal or metalloid to those atoms.", "The remaining notes are on the crystal's structure and ground state.", "r²SCAN+rVV10 puts Cu's and Ag's filled d levels too high, so such a compound's gap is typically 0.6 to 1.1 eV too narrow, and can close."], "structure": {"cell": {"a": 6.045, "c": 10.284}, "sites": [["Ag", "2a", 0, 0, 0], ["In", "2b", 0, 0, 0.5], ["Si", "2c", 0, 0.5, 0.25], ["Se", "8g", 0.234, 0.2617, 0.3536]], "relaxed_in": "r²SCAN+rVV10", "starting_structure": "a calculated one from the Alexandria database"}, "values": {"mean_charges_e": {"Ag": 0.33, "In": 1.14, "Si": 2.2, "Se": -0.92}, "mean_basin_volumes_Å3": {"Ag": 23.1, "In": 20.9, "Si": 8.7, "Se": 33.8}}, "ground_state": {"method": "r²SCAN+rVV10", "program": "our DFT code", "energy_above_hull_meV_per_atom": 12, "magnetic_order": "none"}, "run_times": {"this_property": ["Our DFT code, r²SCAN+rVV10 single point with Bader charges (7 atoms, 6×6×6 k-mesh): 35 s on 4 vCPUs (AMD EPYC)."]}}